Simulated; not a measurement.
{"formula": "SrPdP6", "space_group": "C2/m", "property": "spin–orbit splittings at the band edges", "method": {"name": "r²SCAN with spin–orbit coupling", "program": "dft", "known_error": "In our tests on 11 semiconductors with no atom heavier than tellurium, r²SCAN's split-off energies were typically 5% under the measured ones (in Carrier and Wei, arXiv:cond-mat/0403409), while its gaps are usually too narrow, and its spin splittings have had only one test against measurement (Sakano et al., arXiv:1205.3005)."}, "notes": ["The bands, and so the gap, were made self-consistent with spin–orbit coupling, with no atom moved.", "The crystal has an inversion, which with time reversal keeps every level twofold, so no band's spins are split.", "Coordinates of k are in the reciprocal axes of the conventional cell."], "caution": "The crystal's structure or ground state is in some doubt; see the notes after the results.", "structure": {"cell": {"a": 8.29, "b": 8.057, "c": 6.165, "beta": 122.62}, "sites": [["Sr", "2a", 0, 0, 0], ["Pd", "2c", 0, 0, 0.5], ["P", "4i", 0.479, 0, 0.8045], ["P", "8j", 0.2444, 0.3031, 0.3285]], "relaxed_in": "r²SCAN", "starting_structure": "a calculated one from the Alexandria database"}, "values": {"r²SCAN_gap_without_the_coupling_eV": 0.26, "r²SCAN_gap_with_the_coupling_eV": 0.26, "valence_top_at": "near zone-boundary point k = (0, 1, 0)", "conduction_bottom_at": "near k = (0, 0.6, 0.5)", "valence_spin_splitting_meV": 0, "valence_spin_splitting_coefficient_α_eV_Å": 0, "conduction_spin_splitting_meV": 0, "conduction_spin_splitting_coefficient_α_eV_Å": 0}, "ground_state": {"method": "r²SCAN", "program": "dft", "energy_above_hull_meV_per_atom": 120, "magnetic_order": "none"}, "notes_on_the_results": {"notes": ["Without the coupling, neither edge is a threefold level that lies clear of the other bands, so no split-off energy is given.", "The remaining notes are on the crystal's structure and ground state.", "In r²SCAN, a gap as narrow as this crystal's is often half the real one, or less."]}, "run_times": {"this_property": ["r²SCAN+SOC single point with band energies (8 atoms, 80 k-points, with a search for the band edges over many further k-points): 13 s on 16 vCPUs (AMD EPYC)."]}}